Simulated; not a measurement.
{"formula": "Hf2ZrCo3", "space_group": "Cmmm", "property": "plasma frequency and Fermi velocity", "method": {"name": "r²SCAN", "program": "The DFT code and BoltzTraP2 26.3.1", "known_error": "In our tests on 28 metals, its plasma frequencies missed the measured ones by 13% in the median and were mostly too high, most of all in the magnets Fe and FeSn, at 1.7 and 2.6 times the measured."}, "notes": ["BoltzTraP2 interpolated the bands from 342 irreducible k-points. The sums over the Fermi surface are at 300 K, without spin–orbit coupling. The plasma frequency is Drude's, unscreened. All electrons are taken to have one mean free path λ, which isn't calculated. Correlations that make electrons heavier are left out.", "These are the figures of the magnetic order that is given, and can change much with that order.", "The remaining notes are on the crystal's structure and ground state.", "r²SCAN puts the magnetic metals Cr, Fe and Co too low in energy beside many of their compounds, so one that has been made can seem unstable, most of all where that element is among its competing phases.", "r²SCAN can give a metal moments that are too large, or that the real one lacks, and can choose the wrong order."], "structure": {"cell": {"a": 4.502, "b": 13.513, "c": 3.181}, "sites": [["Hf", "4i", 0, 0.3328, 0], ["Zr", "2a", 0, 0, 0], ["Co", "2c", 0.5, 0, 0.5], ["Co", "4j", 0, 0.1685, 0.5]], "relaxed_in": "r²SCAN", "starting_structure": "a calculated one from the Alexandria database"}, "values": {"plasma_frequency_eV": 4.46, "rms_fermi_velocity_1e5_m_per_s": 5.38, "resistivity_times_mean_free_path_1e-16_ohm_m2": 13.9, "lowest_plasma_frequency_eV": 4.19, "highest_plasma_frequency_eV": 4.67, "resistivity_times_mean_free_path_along_best_axis_1e-16_ohm_m2": 13.0, "resistivity_times_mean_free_path_along_worst_axis_1e-16_ohm_m2": 15.7, "spin_polarisation_of_current_percent": 52}, "ground_state": {"method": "r²SCAN", "program": "dft", "energy_above_hull_meV_per_atom": 2, "magnetic_order": "ferromagnetic"}, "notes_on_the_results": {"notes": ["The plasma frequency is 4.67 eV along c, 4.49 along a and 4.19 along b, with a root mean square of 4.46.", "The resistivity times λ is 13.0 × 10⁻¹⁶ Ω m² along c, 13.3 along a and 15.7 along b, with a harmonic mean of 13.9.", "The mean plasma frequency is 3.89 eV for the majority spin and 2.18 eV for the minority spin, which add in squares. In these sums the two spins have 0.34 and 0.09 states per eV and atom, with root-mean-square velocities of 5.25 and 5.86 × 10⁵ m/s. With one relaxation time, the current's spin polarisation is 52%, in favour of the majority spin."]}, "run_times": {"this_property": ["r²SCAN single point with band energies, 3 runs (6 atoms, 1,152 k-points, spin-polarised): from 17 s (bands at 140 k-points) to 27 s (bands at 342 k-points) on 16 vCPUs (AMD EPYC), summing to 70 s.", "BoltzTraP2, band interpolation and Boltzmann transport, 2 runs (6 atoms, 12 bands): 15 s (140 irreducible k-points) and 16 s (342 irreducible k-points) on 4 vCPUs (Intel Xeon).", "Together these used 21 vCPU-minutes."]}}